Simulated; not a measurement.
{"formula": "AgTeSe2", "space_group": "P4/mmm", "property": "plasma frequency and Fermi velocity", "method": {"name": "r²SCAN+rVV10", "program": "The DFT code and BoltzTraP2 26.3.1", "known_error": "In our tests on 28 metals, its plasma frequencies missed the measured ones by 13% in the median and were mostly too high, most of all in the magnets Fe and FeSn, at 1.7 and 2.6 times the measured."}, "notes": ["BoltzTraP2 interpolated the bands from 3468 irreducible k-points. The sums over the Fermi surface are at 300 K, without spin–orbit coupling. The plasma frequency is Drude's, unscreened. All electrons are taken to have one mean free path λ, which isn't calculated. Correlations that make electrons heavier are left out."], "structure": {"cell": {"a": 4.062, "c": 5.681}, "sites": [["Ag", "1a", 0, 0, 0], ["Te", "1d", 0.5, 0.5, 0.5], ["Se", "1b", 0, 0, 0.5], ["Se", "1c", 0.5, 0.5, 0]], "relaxed_in": "r²SCAN+rVV10", "starting_structure": "a calculated one from the Alexandria database"}, "values": {"plasma_frequency_eV": 6.5, "rms_fermi_velocity_1e5_m_per_s": 8.39, "resistivity_times_mean_free_path_1e-16_ohm_m2": 12.1, "lowest_plasma_frequency_eV": 5.9, "highest_plasma_frequency_eV": 6.77, "resistivity_times_mean_free_path_along_best_axis_1e-16_ohm_m2": 11.0, "resistivity_times_mean_free_path_along_worst_axis_1e-16_ohm_m2": 15.3}, "ground_state": {"method": "r²SCAN+rVV10", "program": "dft", "energy_above_hull_meV_per_atom": 30, "magnetic_order": "none"}, "notes_on_the_results": {"notes": ["The plasma frequency is 6.77 eV in the ab plane and 5.90 along c, with a root mean square of 6.50. On their own k-mesh, these sums have 0.54 states per eV and atom at the Fermi level.", "The resistivity times λ is 11.0 × 10⁻¹⁶ Ω m² in the ab plane and 15.3 along c, with a harmonic mean of 12.1.", "The remaining notes are on the crystal's structure and ground state.", "The crystal's relaxation began in space group P4mm with 4 atoms in the primitive cell, and ended within 0.03 Å of the higher symmetry of space group P4/mmm."]}, "run_times": {"this_property": ["r²SCAN+rVV10 single point with band energies, 6 runs (4 atoms, 490 k-points): from 15 s (bands at 205 k-points) to 31 s (bands at 320 k-points) on 4 vCPUs (AMD EPYC), summing to 2.3 min.", "r²SCAN+rVV10 single point with band energies, 4 runs (4 atoms, 490 k-points): from 8 s (bands at 486 k-points) to 21 s (bands at 1,734 k-points) on 16 vCPUs (AMD EPYC), summing to 62 s.", "BoltzTraP2, band interpolation and Boltzmann transport, 4 runs (4 atoms): from 8 s (4 bands, 90 irreducible k-points) to 16 s (5 bands, 1,305 irreducible k-points) on 4 vCPUs (AMD EPYC), summing to 44 s.", "BoltzTraP2, band interpolation and Boltzmann transport (4 atoms, 5 bands, 3,468 irreducible k-points): 77 s on 32 vCPUs (AMD EPYC).", "Together these used 70 vCPU-minutes."]}}